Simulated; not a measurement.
{"formula": "LaHBr2", "space_group": "P6_3/mmc", "property": "refractive index and optical absorption", "method": {"name": "r²SCAN+rVV10 by independent particles, moved to HSE06's gap, without excitons, local fields, phonons or spin–orbit coupling", "program": "dft", "known_error": "In our tests on 54 crystals with direct gaps over 1.2 eV, it missed the refractive index measured below the gap by 3% on average, while Abbe numbers were about a quarter too high, and absorption near the edge was often only half the measured."}, "notes": ["Local fields would lower the index and the absorption most for light polarised perpendicular to its layers. In our tests on four layered semiconductors, that index less the one within the layers was 0.2 to 0.6 too high, so a large birefringence may be half the real one, and a small one many times too small or of the wrong sign. r²SCAN+rVV10 misplaces the f levels of La, so the transitions from or to them are unreliable.", "The onsets rest on HSE06's gap, which is too narrow in such halides, and leave out excitons, which lower a real edge and so take back part of that error. In our tests on five, that gap lay from 1.5 eV under the measured edge of absorption to 0.3 above it.", "The remaining notes are on the crystal's structure and ground state.", "The gap of a halide in r²SCAN+rVV10 is typically 25 to 35% too narrow, by our tests."], "values": {"refractive_index_at_long_wavelengths": 2.03, "electronic_permittivity": 4.12, "refractive_index_at_589_nm": 2.09, "refractive_index_at_589_nm_by_polarisation": {"across c": 2.12, "along c": 2.03}, "birefringence_at_long_wavelengths": 0.08, "birefringence_at_589_nm": 0.092, "abbe_number": 25, "onset_of_direct_absorption_at_1_per_μm_eV": 4.97, "onset_above_band_gap_eV": 0.07, "onset_of_direct_absorption_at_10_per_μm_eV": 5.17, "direct_absorption_at_589_nm_per_μm": 0, "efficiency_of_an_ideal_solar_cell_0.5_μm_thick_by_direct_absorption_percent": 0.0}, "structure": {"cell": {"a": 4.096, "c": 13.96}, "sites": [["La", "2b", 0, 0, 0.25], ["H", "2c", "1/3", "2/3", 0.25], ["Br", "4f", "1/3", "2/3", 0.6103]], "relaxed_in": "r²SCAN+rVV10", "starting_structure": "a calculated one from the Materials Project"}, "ground_state": {"method": "r²SCAN+rVV10", "program": "dft", "energy_above_hull_meV_per_atom": 0, "magnetic_order": "none"}, "notes_on_the_results": {"notes": ["Every transition is moved up by 0.71 eV, which makes the least direct gap 4.90 eV, as in HSE06. That is also its band gap.", "The transition across r²SCAN+rVV10's least direct gap, at Γ, is forbidden or nearly so: its Kane energy 2|p|²/m is under 0.01 eV. The first transition at that point whose mean Kane energy is 1 eV or more lies 0.31 eV higher.", "Some polarisation reaches 1 per μm at 4.95 eV, and at 5.07 eV all of them do, a spread of 0.12 eV. By axis, it is first reached at 4.95 eV across c and 5.07 eV along c.", "Up to 12 eV, the mean ε₂, smoothed, has peaks of 5.8 at 5.5 eV, 9.6 at 8.3 eV and 2.9 at 11.5 eV."]}, "run_times": {"this_property": ["HSE06 single point with band energies (8 atoms, 50 k-points, bands at 5 k-points): 16 s on 16 vCPUs (AMD EPYC).", "r²SCAN+rVV10 single point with independent-particle optics, 2 runs (8 atoms, 98 k-points): 14 s (1 k-point for the optics, 43 empty bands) and 2.6 min (62 empty bands) on 4 vCPUs (AMD EPYC).", "Together these used 16 vCPU-minutes."]}}